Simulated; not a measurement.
{"material": "amorphous Sr₀.₆Sm₀.₄O₁.₂ on GaN", "family": "amorphous insulators on GaN and silicon carbide", "design": {"channel": "GaN", "host": "Sr", "guest": "Sm", "share": 0.4, "nitrogen": 0}, "what": "one cell of amorphous Sr₀.₆Sm₀.₄O₁.₂", "formula": "Sm18Sr27O54", "method": "Quenched from the melt with the learned potential PET-MAD, which also gave the vibrations, and relaxed with its cell in r²SCAN (our DFT code). The gap with vibrations is from one snapshot, so its difference from the gap at rest is noisy. A gap is at Γ. It passes over one filled level for every 20 anions, and up to as many empty ones that are spread over fewer than ten atoms. The optical permittivity is from r²SCAN in VASP.", "check_against_measurements": {"summary": "Barriers for holes were compared with 18 photoemission values from three groups, mostly of simple oxides on GaN. A change of insulator within one group's values was 0.63 eV off, against 1.03 eV for predicting no change, but among the metal oxides alone it was hardly better than predicting no change. Barriers for electrons failed the same check (1.6 eV off, no better than no change), and oxynitrides, the interface's own dipole and the other properties are unchecked.", "properties": {"barrier for holes": {"bar": "missed, with an error in a change of 0.63 eV, where 0.5 was allowed and predicting no change gives 1.03", "least_change_taken_as_resolved": "0.65 eV"}}, "failed": {"barrier for electrons": "an error in a change of 1.63 eV, against a bar of 0.50 and 1.60 for predicting no change"}}, "known_limit": "Against 12 measured cases on GaN and SiC, ten of this method's conduction edges were within about 0.8 eV, as often high as low. MgO's was about 3 eV too low, and that of an oxide of Al and Ti 1.5 eV too high. So a change in the barrier for electrons between insulators was no better than predicting none. Where our DFT code holds a lanthanide's 4f shell in the core, it uses pslibrary's PAW files with an added f projector. That projector was set by agreement with VASP, so a repeat in VASP isn't wholly independent.", "caveats": ["The learned potential treated Sm as Y. DFT has Sm with its 4f shell in the core, so the edges leave out any 4f levels.", "By our own rule, a cell is partly crystallised if its cations' strongest Bragg peak is over half a perfect crystal's. Glassy ones have 0.15 to 0.4 of it, and some lie between.", "The hybrid's gaps of these glasses can miss those of real films by about 2 eV either way. Silica's is 9.9 eV against a measured 8.9 (Afanas'ev and Stesmans, 2000), and MgO's barriers on GaN are 2.3 eV for holes and 0.1 for electrons, against a measured 1.2 and 2.8 (Supardan and colleagues, 2019)."], "quench_ps": 13.8, "partly_crystallised": false, "density_g_cm3": 5.317, "optical_permittivity_zz": 3.51, "gap_ev": {"r2scan": 2.967, "hse06": 3.92, "dielectric_dependent_pbe0": 4.943, "dielectric_dependent_pbe0_with_vibrations": 4.685}, "cations": {"Sm": {"anions_around": 5.444, "median_bond_angstrom": 2.337}, "Sr": {"anions_around": 5.556, "median_bond_angstrom": 2.547}}, "largest_force_left_ev_angstrom": 0.043, "structure_from_learned_potential": {"lattice_angstrom": [[12.23, 0.0, 0.0], [0.0, 12.23, 0.0], [0.0, 0.0, 12.23]], "sites_fractional": [["O", 0.9637, 0.3227, 0.732], ["Sr", 0.2263, 0.7721, 0.1891], ["O", 0.9607, 0.8425, 0.5646], ["O", 0.0585, 0.4452, 0.2384], ["Sr", 0.3062, 0.5835, 0.6445], ["Sr", 0.7801, 0.8672, 0.4954], ["O", 0.6441, 0.3498, 0.9182], ["Sr", 0.7561, 0.1164, 0.2356], ["O", 0.6163, 0.5994, 0.8024], ["O", 0.9902, 0.5062, 0.4899], ["Sm", 0.2424, 0.033, 0.283], ["O", 0.3131, 0.5987, 0.2228], ["Sr", 0.0724, 0.8448, 0.4102], ["O", 0.5335, 0.9732, 0.8103], ["O", 0.4515, 0.4309, 0.7073], ["Sm", 0.1089, 0.5704, 0.3842], ["Sm", 0.517, 0.4706, 0.8946], ["Sm", 0.9479, 0.8344, 0.1769], ["O", 0.1599, 0.1407, 0.1375], ["Sm", 0.1038, 0.9943, 0.0313], ["O", 0.686, 0.0581, 0.4089], ["O", 0.6707, 0.0682, 0.0526], ["Sr", 0.7091, 0.3902, 0.1009], ["Sm", 0.9583, 0.5563, 0.1402], ["O", 0.217, 0.1417, 0.4173], ["O", 0.4105, 0.1963, 0.7109], ["Sr", 0.7764, 0.1663, 0.5429], ["O", 0.0971, 0.9311, 0.2142], ["O", 0.3805, 0.5554, 0.9838], ["Sr", 0.3233, 0.8189, 0.5524], ["Sr", 0.3214, 0.9667, 0.8346], ["O", 0.9452, 0.9114, 0.0046], ["Sm", 0.6459, 0.4478, 0.3673], ["O", 0.6502, 0.3034, 0.2675], ["O", 0.225, 0.4407, 0.4351], ["O", 0.4731, 0.1338, 0.5039], ["Sr", 0.893, 0.3886, 0.364], ["O", 0.5402, 0.5826, 0.2909], ["O", 0.369, 0.748, 0.7443], ["Sr", 0.0951, 0.3758, 0.5949], ["Sr", 0.5341, 0.1722, 0.8919], ["Sm", 0.0121, 0.7456, 0.9292], ["Sm", 0.5791, 0.0245, 0.652], ["O", 0.2524, 0.9748, 0.6411], ["O", 0.6468, 0.1979, 0.6906], ["O", 0.8925, 0.4369, 0.0185], ["Sr", 0.9875, 0.2646, 0.0882], ["O", 0.093, 0.6016, 0.0121], ["Sm", 0.4693, 0.6357, 0.1167], ["Sr", 0.0688, 0.9346, 0.7], ["O", 0.1899, 0.4676, 0.7417], ["O", 0.1762, 0.8385, 0.0065], ["O", 0.8648, 0.7012, 0.0805], ["Sr", 0.2671, 0.6973, 0.9019], ["O", 0.6089, 0.5556, 0.0472], ["O", 0.6876, 0.6699, 0.4659], ["O", 0.4421, 0.7841, 0.0211], ["Sr", 0.505, 0.96, 0.0955], ["Sm", 0.5252, 0.2941, 0.5981], ["O", 0.4865, 0.3876, 0.4361], ["O", 0.3779, 0.0781, 0.9895], ["O", 0.4184, 0.0591, 0.2498], ["Sm", 0.2962, 0.1287, 0.5792], ["O", 0.9215, 0.6323, 0.8231], ["O", 0.5257, 0.8822, 0.5241], ["Sr", 0.6111, 0.5561, 0.6175], ["O", 0.0441, 0.6959, 0.258], ["Sm", 0.5375, 0.7298, 0.4106], ["Sr", 0.0319, 0.4717, 0.8653], ["O", 0.2757, 0.8804, 0.3633], ["Sr", 0.7275, 0.6977, 0.2421], ["O", 0.7975, 0.5111, 0.2526], ["O", 0.9159, 0.2257, 0.264], ["Sr", 0.7668, 0.5939, 0.9296], ["Sr", 0.797, 0.0141, 0.9217], ["O", 0.1581, 0.3031, 0.9418], ["Sm", 0.3767, 0.5106, 0.3691], ["O", 0.1641, 0.6885, 0.5085], ["Sr", 0.5303, 0.7747, 0.8386], ["O", 0.3999, 0.3213, 0.9327], ["O", 0.7508, 0.9984, 0.6472], ["O", 0.6951, 0.3774, 0.5275], ["O", 0.5635, 0.8436, 0.2741], ["O", 0.913, 0.1709, 0.9216], ["Sr", 0.237, 0.4746, 0.0881], ["Sm", 0.5251, 0.9921, 0.3828], ["Sr", 0.4654, 0.2418, 0.3054], ["Sm", 0.2966, 0.2199, 0.0465], ["O", 0.1859, 0.2261, 0.6854], ["Sm", 0.0658, 0.2031, 0.8239], ["Sr", 0.9991, 0.6662, 0.6381], ["O", 0.1304, 0.0419, 0.8609], ["O", 0.4243, 0.6272, 0.497], ["O", 0.8424, 0.8589, 0.3042], ["Sr", 0.7895, 0.2923, 0.8085], ["Sm", 0.3072, 0.3311, 0.7826], ["O", 0.3208, 0.324, 0.1967], ["Sr", 0.1598, 0.2905, 0.3067], ["O", 0.1056, 0.7678, 0.7832]]}, "structure_after_r2scan": {"lattice_angstrom": [[12.293, -0.209, -0.815], [-0.209, 12.555, -0.623], [-0.815, -0.623, 12.102]], "sites_fractional": [["O", 0.9356, 0.2811, 0.6876], ["Sr", 0.2032, 0.7569, 0.1954], ["O", 0.9449, 0.8179, 0.5553], ["O", 0.0691, 0.4446, 0.2217], ["Sr", 0.2833, 0.5799, 0.6363], ["Sr", 0.7865, 0.9064, 0.4874], ["O", 0.6422, 0.3958, 0.9388], ["Sr", 0.7845, 0.1142, 0.2421], ["O", 0.5828, 0.628, 0.836], ["O", 0.9677, 0.498, 0.4782], ["Sm", 0.2594, 0.0243, 0.2522], ["O", 0.3304, 0.6096, 0.2389], ["Sr", 0.0631, 0.8512, 0.4203], ["O", 0.5514, 0.9776, 0.8215], ["O", 0.4341, 0.4318, 0.7272], ["Sm", 0.0963, 0.5716, 0.3903], ["Sm", 0.4912, 0.4999, 0.916], ["Sm", 0.9483, 0.8578, 0.1611], ["O", 0.1692, 0.1318, 0.117], ["Sm", 0.0776, 0.0048, 0.9828], ["O", 0.6792, 0.068, 0.3985], ["O", 0.6868, 0.1063, 0.0518], ["Sr", 0.6361, 0.4259, 0.1518], ["Sm", 0.9678, 0.5524, 0.117], ["O", 0.2521, 0.1502, 0.3842], ["O", 0.4006, 0.1872, 0.7282], ["Sr", 0.7708, 0.1877, 0.578], ["O", 0.1069, 0.923, 0.252], ["O", 0.3594, 0.5913, 0.9922], ["Sr", 0.3459, 0.8094, 0.5272], ["Sr", 0.3343, 0.0048, 0.8], ["O", 0.913, 0.9098, 0.9792], ["Sm", 0.6691, 0.4415, 0.4482], ["O", 0.7024, 0.3118, 0.3196], ["O", 0.2224, 0.4527, 0.4478], ["O", 0.4847, 0.1243, 0.5229], ["Sr", 0.8891, 0.385, 0.3087], ["O", 0.562, 0.5346, 0.3229], ["O", 0.3261, 0.7847, 0.7466], ["Sr", 0.0703, 0.3576, 0.5735], ["Sr", 0.5522, 0.2068, 0.909], ["Sm", 0.9755, 0.7362, 0.9175], ["Sm", 0.5864, 0.0236, 0.6568], ["O", 0.2427, 0.9586, 0.5854], ["O", 0.6492, 0.1982, 0.7374], ["O", 0.9222, 0.4202, 0.9718], ["Sr", 0.9942, 0.2686, 0.0614], ["O", 0.0974, 0.6099, 0.0104], ["Sm", 0.4643, 0.6898, 0.1429], ["Sr", 0.1222, 0.8396, 0.68], ["O", 0.1795, 0.454, 0.724], ["O", 0.1315, 0.8399, 0.0195], ["O", 0.8688, 0.7024, 0.0678], ["Sr", 0.2492, 0.7271, 0.9139], ["O", 0.5992, 0.5999, 0.084], ["O", 0.709, 0.6212, 0.5276], ["O", 0.4341, 0.8186, 0.0286], ["Sr", 0.52, 0.9978, 0.0643], ["Sm", 0.5193, 0.2908, 0.6354], ["O", 0.5016, 0.3732, 0.4658], ["O", 0.3971, 0.107, 0.9731], ["O", 0.443, 0.0561, 0.2304], ["Sm", 0.2925, 0.1185, 0.5583], ["O", 0.8653, 0.5992, 0.8098], ["O", 0.5552, 0.8698, 0.525], ["Sr", 0.5847, 0.5522, 0.6612], ["O", 0.0365, 0.6973, 0.2646], ["Sm", 0.5694, 0.6942, 0.4386], ["Sr", 0.034, 0.4921, 0.8369], ["O", 0.344, 0.8802, 0.3359], ["Sr", 0.7526, 0.694, 0.2279], ["O", 0.8112, 0.5138, 0.1976], ["O", 0.9537, 0.2217, 0.2458], ["Sr", 0.7436, 0.5772, 0.9485], ["Sr", 0.7799, 0.0292, 0.8927], ["O", 0.1641, 0.2818, 0.9142], ["Sm", 0.382, 0.4811, 0.3628], ["O", 0.1737, 0.7071, 0.5093], ["Sr", 0.5049, 0.7939, 0.85], ["O", 0.3978, 0.3496, 0.9613], ["O", 0.764, 0.0183, 0.6574], ["O", 0.687, 0.3809, 0.6227], ["O", 0.5897, 0.7901, 0.2893], ["O", 0.9513, 0.1311, 0.9137], ["Sr", 0.2462, 0.4851, 0.0835], ["Sm", 0.5224, 0.9476, 0.359], ["Sr", 0.5211, 0.2069, 0.3483], ["Sm", 0.3036, 0.2293, 0.0496], ["O", 0.1727, 0.2145, 0.6529], ["Sm", 0.0527, 0.1722, 0.7796], ["Sr", 0.9046, 0.6432, 0.6166], ["O", 0.1352, 0.0102, 0.8186], ["O", 0.4383, 0.6219, 0.5213], ["O", 0.8494, 0.8884, 0.2934], ["Sr", 0.7867, 0.3461, 0.8121], ["Sm", 0.2901, 0.3264, 0.7857], ["O", 0.3282, 0.3466, 0.2143], ["Sr", 0.1608, 0.2861, 0.296], ["O", 0.0724, 0.6958, 0.7782]]}, "run_times": ["r²SCAN and HSE06 on the channel's crystal in our DFT code (4 atoms): 11 s on 16 vCPUs (Intel Xeon).", "melt, quench and vibrations of the glass with PET-MAD, 6 runs (99 atoms): 731 to 2,179 s each on 4 vCPUs (AMD EPYC, Intel Xeon).", "r²SCAN relaxation of the glass in our DFT code, 6 runs (99 atoms): 181 to 901 s each on 16 vCPUs (Intel Xeon).", "levels of the glass in our DFT code, once with HSE06 and twice with dielectric-dependent PBE0, 6 runs (99 atoms): 535 to 1,713 s each on 16 vCPUs (Intel Xeon).", "melt and quench of the insulator on the channel with PET-MAD, 10 runs (276 atoms): 466 to 3,354 s each on 16 vCPUs (AMD EPYC, Intel Xeon).", "r²SCAN relaxation of the stack in our DFT code, 10 runs (366 atoms): 627 to 1,033 s each on 16 vCPUs (Intel Xeon)."]}